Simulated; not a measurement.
{"film": "amorphous In–Nb oxide (In:Nb = 5:1)", "defect": "one added H", "series": "Added H atoms in amorphous In–Nb oxide (In:Nb = 5:1), from site to site", "method": "Plane-wave PAW DFT in our DFT code, at the one k-point (¼, ¼, ¼) and at the film's own fixed lattice. r²SCAN found the structures, with the middle of a smooth cutoff at 330 eV in the searches and then at 540 eV. HSE06, DD-PBE0 and HISS are single points at those structures, at 510 eV. DD-PBE0 has 1/ε∞ = 0.242 of exact exchange, by the film's calculated ε∞, and HISS is a double range-separated hybrid. An even number of electrons was relaxed without spin, and then tested for a lower magnetic state in r²SCAN, but in the hybrids' single points only at saddles with a narrow gap, and where Nb has about a fifth or more of r²SCAN's highest filled level. \"HSE06, relaxed\" is no single point, but has each structure converged again in HSE06. At each charge DFT relaxed starting structures about the site, and for a full shell that stayed there a learned potential proposed more. The lowest form at the site was taken, which needn't be the lowest in the cell. Where hops were searched, it then settled, step by step, into any lower minimum that it reaches with its electrons kept, either over less than 0.2 eV or, if that minimum is no hop away, by a way no higher than its lowest hop. Values are for the settled form unless they say otherwise. No search was made for single electrons on one or two Nb ions, which r²SCAN may not hold. H was searched throughout one sphere, of radius 3.5 Å about an O, so its forms lie at different places. At +1 it's a hydroxyl. At −1 it was searched as H⁻ on metal, and separately as a hydroxyl beside two electrons that metals trap within 4.2 Å of the H, and a level takes the lower of those in each method unless it says otherwise. That second search mostly began by drawing two metals together as the O between them made way, or by making room for a lone pair on any Sn, Sb or Ge. It had no learned potential, hops or settling, so how fast its form arises is unknown, and charge 0 wasn't started from it. A hop moves an O or H by over 1.5 Å to another site, or changes what an H is bonded to. It keeps any trapped electrons at every minimum and saddle on its way, and in r²SCAN has a barrier back of at least 0.15 eV. Its barrier is r²SCAN's highest saddle over the start, with no zero-point energy or correction for images. Where it has several, those within 0.1 eV of that one were tested too, and some lower ones, as where its prefactor is large. Its rate adds the waiting time over any of them that lengthens the wait by a quarter or more in some method. An untested one may still be the slowest. A rate is along that one way, and counts no time in any minimum but the start. A hop's end may fall further. A single hop may be undone, so these aren't the activation energies of diffusion. Climbing-image nudged elastic bands (NEBs) ran towards the likeliest neighbouring minima. A saddle was sought at each hump, and any that converged was relaxed down both sides, until saddles, or NEBs with no hump, joined the two ends, or a few rounds had run. The lowest hops found are given, with each sort of end in turn. Rates are from harmonic transition-state theory with quantum modes and no thermal expansion, times Skodje and Truhlar's tunnelling factor for a parabolic barrier. A prefactor is one saddle's rate divided by exp(−barrier/kT), so it includes the zero-point energy, which the barrier leaves out. Every method's rate has r²SCAN's prefactor, in which any other mode within 15 cm⁻¹ of zero counts as 15. The modes are the whole cell's, at the lower cutoff. Structures and charges are r²SCAN's. A metal counts as bonded to O and to H within 2.65 and 2.45 Å for In and 2.65 and 2.35 Å for Nb. A bond to O is broken or made if it passes that by 0.15 Å on both sides. Coordinates are in Å from the O, the vacant site, the H or the middle of two H.", "film's_making": "The film is modelled by 6 cubic and periodic cells of 160 atoms, with no surface and no hydrogen of their own. They're fully oxidised (In at +3, Nb at +5), so no cation dopes them, and they have no carriers. A learned potential cooled each from a melt, at 30 K/ps from 1,900 to 700 K, at no pressure. Its cations began mixed at random, and cells so small can't show whether they would separate. r²SCAN relaxed the cells to zero pressure, though a cube keeps a shear stress, mostly of 1 to 2 GPa, and aged them: it put a vacancy (neutral, and +2) or a proton at each O, or a hydride beside each metal atom, relaxed, undid that and relaxed again, and kept forms that were over 0.04 eV lower with no O–O or metal–metal bond. A wider search can still find lower ones. A sputtered or ALD film isn't made so, and its structure may differ.", "known_errors": "A random sample of defects was repeated, across some tens of amorphous oxides of In or Sn with various other cations. At the same structures, 55 r²SCAN barriers differed in VASP by 0.04 eV (root mean square; 5% of their mean). Against the RPA at the same structures, 227 barriers differed by 14% of their mean in r²SCAN, 8% in HSE06, 7% in DD-PBE0 and 18% in HISS (root mean squares). On average r²SCAN's were 7% lower, and HISS's 7% higher. The following tests are of the same methods in amorphous In–Ga–Zn oxides, and not in this film. At 34 sites r²SCAN's search was repeated with twice the effort and another seed. Of their 50 lowest barriers, 37 stayed within 0.05 eV. The rest moved by a median of 24%, and three several-fold, mostly as the defect began in another form. At the full cutoff and with opposite finite differences, 12 hops' r²SCAN prefactors moved by 0.08 of a decade (root mean square; 20%), but the harmonic approximation itself wasn't tested. Converged again in cells eight times as large, in r²SCAN at the lower cutoff, 61 barriers moved by 0.10 eV (root mean square; 12% of their mean), and most where the defect rearranges the film widely. Nine more had saddles whose filled level lay over r²SCAN's conduction edge or within 0.3 eV of it, and at least four of those ionised. Even with their electrons kept at the defect, the nine fell by 25% on average (17% in HSE06 at those structures), and two by over 75%. ", "lab_check": "Nothing that this method gives for defects in this film has been checked against measurements. Against six measured amorphous oxides with Sn or Mg, HSE06's gaps were on average 31% too narrow, and HISS's and DD-PBE0's 12 and 15% off (root mean squares). What follows is of the same method in oxides of In, Ga and Zn alone. We found no measurement of single hops in a film, or of H⁻'s, so only H⁺'s long-range diffusion was tested. For H⁺ in crystalline In₂O₃, HSE06's diffusivity at 450 °C was 6 times the measured one, within our bar of 30 times, but its activation energy was 44% (0.21 eV) too high, which misses our bar of 25%. In amorphous InGaZnO₄, HSE06's diffusivity (a geometric mean of eight cells) was off from four measured ones by a factor of 12 (from the logarithms' root mean square), within the bar of 30, being about 12 times too low at 100 °C and 19 times too high at 400. Its activation energy was 54% (0.44 eV) over the slope through those four, which misses the bar of 25%, and the other methods' were 46 to 68% over. The search was widened after the first comparison, in which HSE06 had a factor of 14 and 61%. The four are from one study, by way of a later paper's figure, of films rich in H whose ratio we took to be 1:1:1, and don't lie on one line: deuterium's slope up to 200 °C is 0.89 eV, and H's from 300 °C is 1.29. In crystalline ZnO, where we set no bar as measured slopes disagree, HSE06's diffusivity at 300 °C was about 85 times two measured ones, which traps may lower. Models of films' anneals and transistors' drift that were built on like calculations have missed their tests against measurements.", "cell": {"atoms": "In50 Nb10 O100", "side_Å": 13.0, "film's_density_g/cm³": 6.45}, "site": "cell 3, site 90, an O that was chosen at random, apart from its cell's others", "charges": [{"charge": "+1", "start": {"hydrogen_is": "a hydroxyl", "hydrogen": [{"nearest_O_Å": 0.971, "next_O_Å": 2.2, "between_those_O_Å": 3.03, "nearest_O's_metals": "Nb at 2.12 Å (5 O), In at 2.16 Å (6 O)", "Bader_charge_e": 0.62}]}, "search": "15 relaxations at neighbouring places, 35 NEBs and 35 saddles", "hops": [{"hop": "the proton moves to another O", "saddles_on_the_way": 1, "H_moves_Å": [1.15], "film's_change": {"furthest_move": "Nb by 0.31 Å", "bonds_broken": "1 In–O"}, "saddle": {"its_unstable_mode_moves_most": "H", "hydrogen": [{"nearest_O_Å": 1.187, "next_O_Å": 1.28, "between_those_O_Å": 2.47, "nearest_O's_metals": "Nb at 1.94 Å (6 O), In at 2.16 Å (5 O)", "Bader_charge_e": 0.64}], "atoms_within_3.5_Å_of_the_moving_H_xyz": "H 0.00 0.00 0.00; O -0.34 -0.30 1.10; O 0.38 0.41 -1.15; O 1.25 1.90 1.07; Nb 1.47 1.99 -0.68; Nb -1.62 -1.75 1.22; O -1.52 -2.30 -0.57; In 0.38 0.79 2.81; O 2.39 -1.97 0.47; In 0.45 -0.13 -3.26; O 3.00 0.75 -1.18; O -3.34 -0.63 0.49; O 0.10 3.12 -1.56", "imaginary_wavenumber_cm⁻¹": 971}, "end": {"hydrogen_is": "a hydroxyl", "hydrogen": [{"nearest_O_Å": 0.982, "next_O_Å": 1.92, "between_those_O_Å": 2.9, "nearest_O's_metals": "Nb at 2.06 Å (6 O), In at 2.13 Å (5 O)", "Bader_charge_e": 0.64}]}, "end_over_the_start_eV": {"r²SCAN": 0.29, "HSE06": 0.25, "DD-PBE0": 0.25, "HISS": 0.24, "HSE06, relaxed": 0.22}, "barrier_eV": {"r²SCAN": 0.5, "HSE06": 0.55, "DD-PBE0": 0.55, "HISS": 0.68, "HSE06, relaxed": 0.55}, "barrier's_range_across_methods": {"eV": 0.18, "percent_of_their_mean": 32}, "zero-point_change_eV": -0.13, "rates": {"100 °C": {"prefactor_THz": 290.0, "log10_of_the_rate_per_second": {"r²SCAN": 7.8, "HSE06": 7.1, "DD-PBE0": 7.1, "HISS": 5.3, "HSE06, relaxed": 7.0}, "range_in_decades": 2.5, "H's_rate_over_D's": 4.3}, "250 °C": {"prefactor_THz": 77.0, "log10_of_the_rate_per_second": {"r²SCAN": 9.1, "HSE06": 8.6, "DD-PBE0": 8.6, "HISS": 7.4, "HSE06, relaxed": 8.6}, "range_in_decades": 1.8, "H's_rate_over_D's": 3.0}, "400 °C": {"prefactor_THz": 39.0, "log10_of_the_rate_per_second": {"r²SCAN": 9.9, "HSE06": 9.5, "DD-PBE0": 9.5, "HISS": 8.5, "HSE06, relaxed": 9.5}, "range_in_decades": 1.4, "H's_rate_over_D's": 2.4}}}, {"hop": "the proton moves to another O", "saddles_on_the_way": 2, "H_moves_Å": [2.98], "film's_change": {"furthest_move": "In by 0.49 Å", "bonds_broken": "1 In–O", "bonds_made": "1 In–O"}, "saddle": {"its_unstable_mode_moves_most": "H", "hydrogen": [{"nearest_O_Å": 1.096, "next_O_Å": 1.35, "between_those_O_Å": 2.4, "nearest_O's_metals": "Nb at 2.03 Å (6 O), In at 2.12 Å (5 O), In at 2.34 Å (6 O)", "Bader_charge_e": 0.63}], "atoms_within_3.5_Å_of_the_moving_H_xyz": "H 0.00 0.00 0.00; O -0.94 0.51 0.23; O 0.84 -1.02 -0.27; In -1.48 -1.69 0.83; In -2.06 0.39 -1.57; O -0.19 0.92 -2.45; O -0.32 -0.52 2.59; In 1.35 -0.56 -2.25; Nb -1.21 1.14 2.14; In 2.25 -1.14 1.19; O -2.33 -1.64 -1.11; O 2.86 0.85 1.27; O 0.23 2.19 2.43", "imaginary_wavenumber_cm⁻¹": 148}, "end": {"hydrogen_is": "a hydroxyl", "hydrogen": [{"nearest_O_Å": 1.01, "next_O_Å": 1.54, "between_those_O_Å": 2.51, "nearest_O's_metals": "In at 2.07 Å (4 O), In at 2.12 Å (5 O)", "Bader_charge_e": 0.63}]}, "end_over_the_start_eV": {"r²SCAN": 0.46, "HSE06": 0.32, "DD-PBE0": 0.33, "HISS": 0.25}, "barrier_eV": {"r²SCAN": 0.65, "HSE06": 0.6, "DD-PBE0": 0.61, "HISS": 0.65, "HSE06, relaxed": 0.63}, "barrier's_range_across_methods": {"eV": 0.05, "percent_of_their_mean": 8}, "zero-point_change_eV": -0.03, "other_saddles_that_slow_it": [{"over_r²SCAN's_highest_eV": {"r²SCAN": -0.03, "HSE06": 0.1, "DD-PBE0": 0.09, "HISS": 0.19}, "imaginary_wavenumber_cm⁻¹": 961, "zero-point_change_eV": -0.13, "prefactor_THz": {"100 °C": 140.0, "250 °C": 46.0, "400 °C": 25.0}}], "rates": {"100 °C": {"prefactor_THz": 7.3, "log10_of_the_rate_per_second": {"r²SCAN": 4.1, "HSE06": 4.4, "DD-PBE0": 4.3, "HISS": 2.9, "HSE06, relaxed": 4.1}, "range_in_decades": 1.5, "H's_rate_over_D's": 2.0}, "250 °C": {"prefactor_THz": 4.4, "log10_of_the_rate_per_second": {"r²SCAN": 6.3, "HSE06": 6.6, "DD-PBE0": 6.5, "HISS": 5.6, "HSE06, relaxed": 6.3}, "range_in_decades": 1.0, "H's_rate_over_D's": 1.8}, "400 °C": {"prefactor_THz": 3.2, "log10_of_the_rate_per_second": {"r²SCAN": 7.6, "HSE06": 7.7, "DD-PBE0": 7.7, "HISS": 7.1, "HSE06, relaxed": 7.6}, "range_in_decades": 0.7, "H's_rate_over_D's": 1.6}}, "notes": ["At the end, relaxing in HSE06 led to another structure, with a move of 0.8 Å, so that has no value.", "Its rates, and H's over D's (in r²SCAN), count the other saddle given too, while the barrier and the prefactor beside them are those of r²SCAN's highest alone. A height over it is from single points at both saddles, as the search left them, with spin tested only at a narrow gap. Relaxed HSE06 takes HSE06's."]}, {"hop": "the proton moves to another O", "saddles_on_the_way": 2, "H_moves_Å": [2.96], "film's_change": {"furthest_move": "O by 1.24 Å", "move_over_0.5_Å": "2 O, 1 In and 1 Nb", "bonds_broken": "1 In–O", "bonds_made": "3 In–O"}, "saddle": {"its_unstable_mode_moves_most": "H", "hydrogen": [{"nearest_O_Å": 1.224, "next_O_Å": 1.23, "between_those_O_Å": 2.3, "nearest_O's_metals": "Nb at 2.01 Å (5 O), In at 2.10 Å (6 O)", "Bader_charge_e": 0.61}], "atoms_within_3.5_Å_of_the_moving_H_xyz": "H 0.00 0.00 0.00; O 0.44 -1.12 -0.24; O 0.33 1.01 0.62; Nb 1.84 -0.26 0.92; In 0.54 -2.03 -2.13; In -0.09 3.06 0.25; In -2.49 -0.13 -1.96; O -3.29 0.16 -0.13; O -0.98 -0.93 -3.02; O 3.12 1.14 0.63; O 1.94 -1.03 2.60; O 3.11 -1.37 -0.01; O -2.17 2.66 0.35", "imaginary_wavenumber_cm⁻¹": 1366}, "end": {"hydrogen_is": "a hydroxyl", "hydrogen": [{"nearest_O_Å": 0.969, "next_O_Å": 2.49, "between_those_O_Å": 2.87, "nearest_O's_metals": "Nb at 2.11 Å (5 O), In at 2.23 Å (5 O)", "Bader_charge_e": 0.59}]}, "end_over_the_start_eV": {"r²SCAN": 0.17, "HSE06": 0.19, "DD-PBE0": 0.19, "HISS": 0.23, "HSE06, relaxed": 0.2}, "barrier_eV": {"r²SCAN": 1.11, "HSE06": 1.1, "DD-PBE0": 1.11, "HISS": 1.2}, "barrier's_range_across_methods": {"eV": 0.09, "percent_of_their_mean": 8}, "zero-point_change_eV": -0.09, "rates": {"100 °C": {"prefactor_THz": 130.0, "log10_of_the_rate_per_second": {"r²SCAN": -0.9, "HSE06": -0.8, "DD-PBE0": -0.9, "HISS": -2.0}, "range_in_decades": 1.2, "H's_rate_over_D's": 8.9}, "250 °C": {"prefactor_THz": 20.0, "log10_of_the_rate_per_second": {"r²SCAN": 2.6, "HSE06": 2.7, "DD-PBE0": 2.6, "HISS": 1.8}, "range_in_decades": 0.9, "H's_rate_over_D's": 3.6}, "400 °C": {"prefactor_THz": 9.0, "log10_of_the_rate_per_second": {"r²SCAN": 4.6, "HSE06": 4.7, "DD-PBE0": 4.6, "HISS": 4.0}, "range_in_decades": 0.7, "H's_rate_over_D's": 2.7}}, "notes": ["At the saddle, relaxing in HSE06 led to another structure, with a move of 0.5 Å, so that has no value."]}]}, {"charge": "−1", "start": {"hydrogen_is": "H on metal", "hydrogen": [{"nearest_O_Å": 2.275, "its_metals": "In at 1.91 Å (4 O), In at 1.91 Å (4 O), In at 2.10 Å (4 O)", "Bader_charge_e": -0.47}]}, "search": "22 relaxations at neighbouring places, 12 NEBs and 16 saddles", "ionising": "It can give electrons to the conduction band, as it becomes a hydroxyl. In r²SCAN the lowest such way found has its top 1.24 eV over the start. That is only an upper bound, and has no rate, since the band lies well over its true edge at this k-point.", "hops": [{"hop": "H moves among the metals", "saddles_on_the_way": 1, "H_moves_Å": [3.12], "film's_change": {"furthest_move": "In by 0.77 Å", "move_over_0.5_Å": "2 In and 1 O", "bonds_broken": "1 In–O", "bonds_made": "2 In–O"}, "saddle": {"its_unstable_mode_moves_most": "H", "hydrogen": [{"nearest_O_Å": 2.381, "its_metals": "In at 1.72 Å (4 O)", "Bader_charge_e": -0.3}], "atoms_within_3.5_Å_of_the_moving_H_xyz": "H 0.00 0.00 0.00; In 1.08 -1.34 -0.01; O -2.20 0.24 -0.89; O 2.34 0.58 0.11; O -0.88 2.00 1.16; O -1.63 -0.66 1.80; Nb -2.28 0.86 0.93; O -0.39 -2.10 -1.51; In -2.36 -1.86 -0.51; O 0.74 -2.53 1.71; In 2.28 1.32 1.96; In 0.06 -1.02 -3.23", "imaginary_wavenumber_cm⁻¹": 174}, "end": {"hydrogen_is": "H on metal", "hydrogen": [{"nearest_O_Å": 2.306, "its_metals": "In at 1.87 Å (4 O), In at 1.94 Å (4 O)", "Bader_charge_e": -0.4}]}, "end_over_the_start_eV": {"r²SCAN": 0.57, "HSE06": 0.59, "DD-PBE0": 0.58, "HISS": 0.66, "HSE06, relaxed": 0.59}, "barrier_eV": {"r²SCAN": 1.19, "HSE06": 1.29, "DD-PBE0": 1.29, "HISS": 1.44, "HSE06, relaxed": 1.28}, "barrier's_range_across_methods": {"eV": 0.25, "percent_of_their_mean": 19}, "zero-point_change_eV": -0.06, "rates": {"100 °C": {"prefactor_THz": 150.0, "log10_of_the_rate_per_second": {"r²SCAN": -1.9, "HSE06": -3.3, "DD-PBE0": -3.2, "HISS": -5.3, "HSE06, relaxed": -3.1}, "range_in_decades": 3.4, "H's_rate_over_D's": 1.3}, "250 °C": {"prefactor_THz": 130.0, "log10_of_the_rate_per_second": {"r²SCAN": 2.6, "HSE06": 1.6, "DD-PBE0": 1.7, "HISS": 0.2, "HSE06, relaxed": 1.7}, "range_in_decades": 2.4, "H's_rate_over_D's": 1.2}, "400 °C": {"prefactor_THz": 120.0, "log10_of_the_rate_per_second": {"r²SCAN": 5.2, "HSE06": 4.4, "DD-PBE0": 4.4, "HISS": 3.3, "HSE06, relaxed": 4.5}, "range_in_decades": 1.9, "H's_rate_over_D's": 1.2}}}, {"hop": "H moves among the metals", "saddles_on_the_way": 1, "H_moves_Å": [3.94], "film's_change": {"furthest_move": "In by 0.45 Å", "bonds_made": "1 In–O"}, "saddle": {"its_unstable_mode_moves_most": "H", "hydrogen": [{"nearest_O_Å": 2.214, "its_metals": "In at 1.75 Å (4 O), In at 2.43 Å (4 O)", "Bader_charge_e": -0.38}], "atoms_within_3.5_Å_of_the_moving_H_xyz": "H 0.00 0.00 0.00; In 0.58 0.72 -1.49; O -1.56 -0.35 1.53; In -1.16 -2.07 0.56; In -0.08 0.45 2.58; O 1.98 -0.80 -1.66; O 0.72 -2.82 0.26; O -0.16 2.68 -1.20; O 1.91 0.76 2.24; O -0.81 0.32 -3.09", "imaginary_wavenumber_cm⁻¹": 142}, "end": {"hydrogen_is": "H on metal", "hydrogen": [{"nearest_O_Å": 2.294, "its_metals": "In at 1.84 Å (4 O), Nb at 1.94 Å (6 O)", "Bader_charge_e": -0.45}]}, "end_over_the_start_eV": {"r²SCAN": 0.35, "HSE06": 0.44, "DD-PBE0": 0.44, "HISS": 0.47, "HSE06, relaxed": 0.44}, "barrier_eV": {"r²SCAN": 1.38, "HSE06": 1.37, "DD-PBE0": 1.37, "HISS": 1.41, "HSE06, relaxed": 1.37}, "barrier's_range_across_methods": {"eV": 0.03, "percent_of_their_mean": 2}, "zero-point_change_eV": -0.04, "rates": {"100 °C": {"prefactor_THz": 41.0, "log10_of_the_rate_per_second": {"r²SCAN": -5.0, "HSE06": -4.9, "DD-PBE0": -4.9, "HISS": -5.4, "HSE06, relaxed": -4.9}, "range_in_decades": 0.5, "H's_rate_over_D's": 1.4}, "250 °C": {"prefactor_THz": 36.0, "log10_of_the_rate_per_second": {"r²SCAN": 0.3, "HSE06": 0.3, "DD-PBE0": 0.3, "HISS": 0.0, "HSE06, relaxed": 0.3}, "range_in_decades": 0.3, "H's_rate_over_D's": 1.3}, "400 °C": {"prefactor_THz": 34.0, "log10_of_the_rate_per_second": {"r²SCAN": 3.2, "HSE06": 3.2, "DD-PBE0": 3.3, "HISS": 3.0, "HSE06, relaxed": 3.3}, "range_in_decades": 0.3, "H's_rate_over_D's": 1.2}}}]}], "note_on_the_runs": "A run of rough relaxations has up to four, with the time of all and the steps of the longest.", "run_times": ["rough r²SCAN relaxations of a search, in our DFT code, 10 runs (161 atoms): 471 to 1,084 s each on 4 vCPUs (AMD EPYC, Intel Xeon).", "rough r²SCAN bands, with their saddles and descents, in our DFT code, 47 runs (161 atoms): 185 to 7,611 s each on 4 vCPUs (AMD EPYC, AMD EPYC 9755, Intel Xeon).", "r²SCAN saddle search and single point, in our DFT code, 6 runs (161 atoms): 408 to 841 s each on 8 vCPUs (Intel Xeon).", "single points in HSE06, DD-PBE0, HISS, with the search for lower states, in our DFT code, 7 runs (161 atoms): 47 to 54 s each on one H100.", "HSE06 saddle search and single point, in our DFT code, 4 runs (161 atoms): 36 to 91 s each on one H100.", "r²SCAN relaxation and single point, in our DFT code, 5 runs (161 atoms): 228 to 340 s each on 8 vCPUs (AMD EPYC, Intel Xeon).", "single points in HSE06, DD-PBE0, HISS, with the search for lower states, in our DFT code, 3 runs (161 atoms): 929 to 2,097 s each on 16 vCPUs (AMD EPYC, Intel Xeon).", "HSE06 relaxation and single point, in our DFT code, 3 runs (161 atoms): 26 to 38 s each on one H100.", "the whole cell's rough r²SCAN force constants, by finite differences, in our DFT code, 8 runs (161 atoms): 166 to 194 s each on one H100.", "HSE06 relaxation and single point, in our DFT code, 2 runs (161 atoms): 509 to 1,499 s each on 16 vCPUs (AMD EPYC, Intel Xeon).", "HSE06 saddle search and single point, in our DFT code (161 atoms): 827 s on 16 vCPUs (AMD EPYC).", "single points in r²SCAN, HSE06, DD-PBE0, HISS, with the search for lower states, in our DFT code, 2 runs (161 atoms): 46 to 48 s each on one H100."]}